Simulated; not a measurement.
{"material": "amorphous SiO₂/largely crystalline HfO₂ with an oxide layer of 75% V and 25% W", "family": "dipole layers between amorphous silica and largely crystalline hafnia", "design": {"dopant": "W", "codopant": "V", "share": 75}, "added_cations_1e14_per_cm2": {"V": 5.44, "W": 1.81}, "method": "Learned potentials made this structure. NEP89 quenched the two films, and PET-MAD relaxed them, and then, with every mass set to 25 u, melted the middle of the stack at 5000 K, held it at 3200 K for 4.5 ps, cooled it to 1400 K in 9 ps and then to 100 K, and relaxed it. r²SCAN at 500 eV (PAW, Γ point, dipole correction) then relaxed it for up to 12 steps, towards 0.12 eV/Å. Atoms tagged 0 stayed where the potentials put them, and those tagged 2 moved as one body. The undoped stacks' and crystalline oxides' values were calculated beforehand in the DFT code, with the same PAW files. A threshold shift is the vacuum step of a blank, which is the same stack with a layer of HfO₂, less this stack's.", "check_against_measurements": "This method missed its check: for six elements, differences between mean shifts were 0.32 V off, where 0.25 was allowed and predicting no change gives 0.44. That supports a large change's direction, and not its size. The other quantities are unchecked. No measured shift was compared for V. No measured shift was compared for W.", "limits": "There is no silicon channel, gate metal or fixed charge, and the layer was put at the interface by hand. The potentials have no explicit long-range electrostatics. PET-MAD's energies favour large dipoles more than r²SCAN's do, so it probably exaggerates differences between layers. The slab's free faces can set its gap. The melt's height is fixed by an assumed volume for each oxide, which the added thickness mostly repeats.", "note": "This is one small glass. Its step scatters from glass to glass by 0.6 to 1.2 V, depending on the layer, so only the mean of many is a prediction. A state's shares are as the DFT code divides it among the atoms, and another division would give other shares.", "zero_of_the_shifts": "The blank only adds HfO₂ to HfO₂, which should shift nothing, yet its vacuum step lies 0.26 ± 0.05 V from that of the stack with no layer, for an unknown cause. So the zero of these shifts is unsure by about that much, and those from the blank were mostly more negative than the measured ones. This layer's mean shift is negative from the blank and positive from the stack with no layer, so the calculation doesn't show which way it moves a threshold.", "threshold_shift_of_all_cells_V": {"mean": -0.19, "standard_error": 0.072, "cells": 119, "mean_from_the_stack_with_no_layer": 0.081}, "left_out_of_the_mean_because": "the gap was under 0.2 eV", "r2SCAN": {"vacuum_step_hafnia_less_silica_eV": -3.064, "slab_gap_eV": 0.04, "highest_filled_state_shares": {"O": 0.93, "Si": 0.06, "Hf": 0.0, "V": 0.01, "W": 0.0}, "lowest_empty_state_shares": {"O": 0.23, "Si": 0.0, "Hf": 0.04, "V": 0.73, "W": 0.0}, "threshold_shift_V": 1.602, "largest_force_left_eV_per_angstrom": 0.111, "dopants": {"V": {"effective_coordination_number": 3.64, "oxygen_bond_angstrom": 1.715, "share_of_its_oxygens_on_Si": 0.2, "share_of_its_oxygens_on_Hf": 0.4}, "W": {"effective_coordination_number": 4.0, "oxygen_bond_angstrom": 1.8, "share_of_its_oxygens_on_Si": 0.0, "share_of_its_oxygens_on_Hf": 0.67}}, "Si_O_Si_bridges": 45, "oxygens_on_one_Si": 6, "O_O_bonds": 0}, "structure_from_the_learned_potentials": {"cell_angstrom": [10.5, 10.5, 30.0], "elements": "O Si O O O O O O O O O O O Si Si Si O O Si Si O O O O Si Si O Si Si O Si O Si O O O O Si O Si Si O O O Si O O O O O Si O O O O O O O Si O Si O Si O O Si Si Si Si O O O Hf O O Hf Hf O O O O O O O O O O O O Hf O O O Hf O Hf O O O O O O Hf O Hf O O Hf Hf Hf O O Hf O O O Hf Hf O O O O Hf O Hf Hf O Hf O Hf O Hf O O Hf Hf O O O Hf O O O Hf V V O O V O O O O O O O O O V O O O V O O W O O O O V W O", "tags": "01100111000100001100110111110001100100111000001010010110000111100011001111121122222111212221111211212221112211212222112211212122112221122211121211111111111111111111111111111", "positions_angstrom": [[9.02, 7.674, 6.039], [8.364, 7.327, 12.127], [1.92, 4.485, 9.207], [6.569, 7.898, 8.649], [5.704, 0.952, 7.691], [0.54, 8.774, 12.149], [7.219, 6.266, 12.428], [2.693, 1.88, 9.202], [7.184, 9.766, 6.101], [5.627, 4.313, 5.473], [6.888, 3.154, 7.358], [0.817, 2.662, 10.812], [9.786, 10.264, 5.999], [10.114, 6.482, 6.377], [3.222, 9.884, 6.319], [6.782, 3.162, 5.73], [3.441, 9.726, 17.616], [1.898, 6.825, 12.96], [4.653, 4.762, 6.739], [9.652, 3.538, 6.014], [5.651, 6.183, 10.334], [3.092, 5.894, 10.897], [3.261, 10.345, 7.871], [5.667, 2.624, 9.762], [5.818, 5.75, 11.88], [2.031, 6.059, 9.661], [1.953, 10.09, 10.308], [0.66, 7.192, 12.001], [9.175, 4.836, 8.636], [6.327, 1.685, 5.239], [5.993, 0.391, 6.167], [9.946, 0.059, 10.705], [0.799, 10.173, 11.455], [0.166, 2.249, 5.872], [3.303, 5.57, 6.314], [9.749, 6.614, 12.499], [5.41, 5.811, 7.705], [2.508, 6.942, 6.731], [7.405, 10.263, 10.067], [5.011, 2.931, 11.21], [7.749, 8.816, 9.362], [2.224, 7.022, 8.324], [3.272, 8.268, 6.239], [9.987, 6.098, 7.969], [8.67, 9.215, 6.53], [1.891, 0.118, 5.698], [8.335, 7.9, 10.594], [4.352, 3.371, 7.575], [8.626, 2.225, 10.468], [10.084, 5.055, 5.567], [0.534, 0.724, 6.402], [9.716, 4.511, 10.095], [1.067, 7.062, 6.02], [1.21, 0.561, 12.764], [5.778, 4.136, 11.939], [8.748, 9.251, 8.151], [8.274, 3.358, 5.158], [9.363, 3.619, 7.597], [5.638, 2.512, 8.164], [3.438, 3.262, 11.114], [8.47, 0.688, 10.889], [4.646, 6.383, 12.801], [9.785, 3.251, 11.122], [4.597, 10.316, 5.599], [0.81, 0.624, 8.031], [6.348, 6.304, 8.905], [2.18, 3.119, 10.084], [3.125, 5.853, 12.551], [2.168, 0.381, 8.921], [7.698, 5.417, 8.9], [5.256, 1.622, 12.178], [0.816, 6.786, 10.443], [7.216, 7.63, 19.584], [0.2, 3.773, 21.227], [4.276, 7.467, 16.743], [1.929, 0.971, 24.409], [0.082, 7.598, 19.55], [10.442, 1.058, 20.565], [3.678, 7.37, 24.841], [3.678, 10.177, 24.782], [7.177, 10.179, 24.79], [7.18, 2.12, 24.84], [3.678, 4.928, 24.787], [5.721, 10.023, 16.208], [8.34, 10.243, 15.381], [6.413, 2.727, 17.046], [8.918, 4.974, 22.833], [0.104, 6.278, 21.05], [8.927, 7.696, 23.026], [8.927, 0.974, 24.412], [5.427, 10.222, 22.828], [3.326, 2.555, 17.028], [9.153, 3.269, 19.312], [5.509, 0.02, 20.713], [7.883, 0.975, 17.988], [1.928, 6.222, 24.414], [7.324, 6.223, 21.051], [5.737, 9.467, 19.06], [8.917, 10.223, 22.828], [6.85, 7.776, 17.522], [7.176, 4.93, 24.795], [5.427, 4.974, 22.833], [5.429, 0.973, 24.413], [8.926, 8.897, 19.315], [5.54, 5.141, 20.587], [3.674, 9.605, 21.06], [3.678, 2.118, 24.84], [0.179, 3.559, 23.314], [2.927, 3.758, 15.306], [1.817, 10.324, 20.695], [1.926, 4.97, 22.831], [1.684, 2.202, 14.797], [3.68, 8.808, 23.311], [1.929, 2.444, 23.022], [5.428, 7.695, 23.028], [1.926, 10.219, 22.826], [3.021, 6.104, 17.56], [8.905, 4.971, 20.673], [0.176, 10.178, 24.779], [0.179, 7.37, 24.84], [8.989, 6.394, 19.128], [7.096, 9.053, 21.186], [0.179, 8.807, 23.31], [5.294, 6.891, 19.765], [7.178, 3.564, 23.317], [8.911, 10.26, 20.741], [7.18, 7.372, 24.842], [3.679, 3.559, 23.313], [5.19, 1.807, 19.628], [7.205, 2.449, 19.2], [0.18, 2.119, 24.839], [8.927, 6.224, 24.417], [5.431, 2.446, 23.028], [2.329, 1.529, 19.948], [1.758, 5.032, 20.748], [5.429, 6.223, 24.418], [8.928, 2.447, 23.026], [0.177, 4.928, 24.785], [9.004, 2.26, 15.976], [3.49, 2.795, 18.875], [3.666, 4.157, 21.082], [1.928, 7.693, 23.024], [9.567, 3.508, 12.648], [7.178, 8.813, 23.314], [0.306, 2.467, 19.388], [1.901, 0.627, 14.369], [2.911, 4.567, 13.493], [4.538, 4.926, 16.078], [1.85, 9.39, 17.273], [8.17, 8.561, 13.187], [1.638, 7.76, 17.06], [1.928, 5.074, 16.412], [1.139, 9.457, 18.926], [6.713, 4.532, 18.883], [6.784, 1.489, 14.588], [0.369, 1.719, 18.009], [1.307, 10.174, 15.775], [3.544, 0.317, 14.224], [7.836, 1.254, 16.218], [1.966, 6.527, 19.324], [7.253, 5.299, 16.262], [5.921, 9.878, 13.595], [7.565, 10.073, 13.758], [1.601, 3.796, 19.118], [7.377, 1.042, 20.678], [6.015, 4.492, 17.07], [4.289, 4.723, 18.6], [0.2, 8.977, 21.198], [7.167, 3.688, 21.135], [4.54, 2.612, 14.537], [5.212, 1.269, 13.884], [5.371, 8.793, 17.344], [8.133, 0.603, 12.488]]}, "structure_after_r2SCAN": {"cell_angstrom": [10.5, 10.5, 30.0], "elements": "O Si O O O O O O O O O O O Si Si Si O O Si Si O O O O Si Si O Si Si O Si O Si O O O O Si O Si Si O O O Si O O O O O Si O O O O O O O Si O Si O Si O O Si Si Si Si O O O Hf O O Hf Hf O O O O O O O O O O O O Hf O O O Hf O Hf O O O O O O Hf O Hf O O Hf Hf Hf O O Hf O O O Hf Hf O O O O Hf O Hf Hf O Hf O Hf O Hf O O Hf Hf O O O Hf O O O Hf V V O O V O O O O O O O O O V O O O V O O W O O O O V W O", "tags": "01100111000100001100110111110001100100111000001010010110000111100011001111121122222111212221111211212221112211212222112211212122112221122211121211111111111111111111111111111", "positions_angstrom": [[9.02, 7.674, 6.039], [8.342, 7.353, 12.136], [1.879, 4.512, 9.194], [6.569, 7.898, 8.649], [5.704, 0.952, 7.691], [0.438, 8.837, 12.123], [7.214, 6.272, 12.443], [2.712, 1.87, 9.217], [7.184, 9.766, 6.101], [5.627, 4.313, 5.473], [6.888, 3.154, 7.358], [0.784, 2.648, 10.73], [9.786, 10.264, 5.999], [10.114, 6.482, 6.377], [3.222, 9.884, 6.319], [6.782, 3.162, 5.73], [3.14, 9.982, 17.384], [1.927, 6.994, 12.899], [4.653, 4.762, 6.739], [9.652, 3.538, 6.014], [5.659, 6.163, 10.336], [3.098, 6.007, 10.823], [3.261, 10.345, 7.871], [5.667, 2.648, 9.765], [5.819, 5.752, 11.881], [1.985, 6.084, 9.638], [1.906, 10.069, 10.286], [0.623, 7.257, 11.986], [9.175, 4.836, 8.636], [6.327, 1.685, 5.239], [5.993, 0.391, 6.167], [9.847, 0.044, 10.572], [0.687, 10.191, 11.344], [0.166, 2.249, 5.872], [3.303, 5.57, 6.314], [9.736, 6.661, 12.53], [5.41, 5.811, 7.705], [2.508, 6.942, 6.731], [7.324, 10.279, 10.017], [4.958, 2.983, 11.175], [7.731, 8.83, 9.351], [2.224, 7.022, 8.324], [3.272, 8.268, 6.239], [9.987, 6.098, 7.969], [8.67, 9.215, 6.53], [1.891, 0.118, 5.698], [8.31, 7.939, 10.613], [4.352, 3.371, 7.575], [8.588, 2.259, 10.415], [10.084, 5.055, 5.567], [0.534, 0.724, 6.402], [9.705, 4.531, 10.105], [1.067, 7.062, 6.02], [1.011, 0.678, 12.605], [5.743, 4.138, 11.969], [8.748, 9.251, 8.151], [8.274, 3.358, 5.158], [9.363, 3.619, 7.597], [5.638, 2.512, 8.164], [3.404, 3.357, 11.053], [8.399, 0.724, 10.801], [4.64, 6.418, 12.776], [9.768, 3.248, 11.113], [4.597, 10.316, 5.599], [0.81, 0.624, 8.031], [6.348, 6.304, 8.905], [2.146, 3.131, 10.039], [3.11, 5.98, 12.456], [2.168, 0.381, 8.921], [7.698, 5.417, 8.9], [5.09, 1.644, 12.133], [0.777, 6.806, 10.443], [6.876, 7.966, 19.343], [-0.14, 4.117, 20.992], [3.976, 7.734, 16.489], [1.574, 1.348, 24.166], [-0.268, 7.905, 19.313], [10.1, 1.364, 20.334], [3.323, 7.747, 24.598], [3.323, 10.554, 24.538], [6.822, 10.556, 24.546], [6.825, 2.497, 24.596], [3.324, 5.305, 24.543], [5.394, 10.334, 15.982], [8.185, 10.435, 15.302], [6.165, 3.047, 16.818], [8.564, 5.351, 22.59], [-0.243, 6.617, 20.819], [8.572, 8.072, 22.782], [8.573, 1.35, 24.168], [5.072, 10.599, 22.584], [3.043, 2.775, 16.861], [8.812, 3.59, 19.104], [5.17, 0.35, 20.457], [7.598, 1.274, 17.82], [1.574, 6.599, 24.17], [6.977, 6.569, 20.802], [5.403, 9.782, 18.813], [8.562, 10.6, 22.584], [6.524, 8.075, 17.29], [6.821, 5.307, 24.552], [5.072, 5.351, 22.589], [5.075, 1.35, 24.17], [8.584, 9.215, 19.086], [5.193, 5.483, 20.338], [3.322, 9.947, 20.825], [3.323, 2.495, 24.596], [-0.176, 3.936, 23.07], [2.647, 3.915, 15.114], [1.461, 10.638, 20.441], [1.571, 5.347, 22.588], [1.454, 2.363, 14.569], [3.325, 9.185, 23.067], [1.574, 2.82, 22.778], [5.074, 8.072, 22.785], [1.571, 10.596, 22.583], [2.684, 6.36, 17.268], [8.556, 5.298, 20.416], [-0.179, 10.554, 24.536], [-0.176, 7.747, 24.596], [8.651, 6.702, 18.885], [6.746, 9.398, 20.948], [-0.176, 9.184, 23.066], [4.943, 7.23, 19.516], [6.824, 3.94, 23.073], [8.557, 10.603, 20.485], [6.825, 7.748, 24.598], [3.324, 3.936, 23.07], [4.848, 2.136, 19.424], [6.901, 2.772, 18.958], [-0.175, 2.496, 24.595], [8.572, 6.601, 24.173], [5.076, 2.822, 22.784], [1.949, 1.857, 19.712], [1.408, 5.366, 20.492], [5.074, 6.6, 24.174], [8.574, 2.824, 22.782], [-0.178, 5.305, 24.541], [8.794, 2.522, 15.777], [3.166, 3.114, 18.683], [3.315, 4.499, 20.856], [1.573, 8.07, 22.78], [9.6, 3.429, 12.643], [6.823, 9.189, 23.07], [0.007, 2.767, 19.152], [1.672, 0.778, 14.19], [2.781, 4.664, 13.313], [4.221, 5.181, 15.87], [1.549, 9.636, 17.035], [8.1, 8.599, 13.191], [1.368, 8.015, 16.766], [1.626, 5.275, 16.153], [0.822, 9.721, 18.679], [6.401, 4.883, 18.648], [6.603, 1.676, 14.467], [0.045, 2.028, 17.77], [0.944, 10.41, 15.594], [3.309, 0.404, 14.098], [7.648, 1.494, 16.021], [1.595, 6.817, 19.042], [6.938, 5.606, 15.994], [5.831, 9.966, 13.502], [7.472, 10.126, 13.672], [1.277, 4.125, 18.881], [7.032, 1.384, 20.449], [5.726, 4.798, 16.84], [3.976, 5.029, 18.38], [-0.147, 9.31, 20.959], [6.807, 4.048, 20.902], [4.307, 2.692, 14.446], [5.017, 1.344, 13.836], [5.036, 9.083, 17.098], [8.055, 0.643, 12.409]]}, "run_times": ["melt and quench of 2 cells with the learned potential PET-MAD, 64 runs (173 atoms): 3,516 to 6,441 s each on 4 vCPUs (AMD EPYC).", "r²SCAN relaxation, 128 runs (173 atoms): 107 to 1,546 s each on 16 vCPUs (AMD EPYC, Intel Xeon).", "HSE06 single point, 4 runs (173 atoms): 647 to 3,188 s each on 16 vCPUs (AMD EPYC, Intel Xeon)."]}